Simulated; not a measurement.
{"subject": "A step of wet etching: the Ga–P bond of Ga(OH)₂(H₂O)–PH₂, attacked in water by water, helped by NH₃, with 3 further water molecules", "context": "The cluster is a free molecule that stands for one site of GaP, with no lattice to hold it. A metal starts with at most four neighbours here, fewer than it has in many solids, and so may react far more easily than its film. Its levels include its uptake of water, which is taken to be fast, so they aren't like for like with a nonmetal's. It can take up only the case's own few waters, which it shares with any second metal, so it may still have too few. The etchant is met in ammonia and the SC-1 clean. Clusters and etchants are crossed systematically, so this needn't be a workable etch, and one step's rate isn't a film's etch rate.", "cluster_smiles": "[OH][Ga:1]([OH])(<-[OH2])[PH2:2]", "etchant_smiles": "[OH2:3].N", "numbered_atoms": "1 is the centre, 2 leaves it, and 3 or an atom like it attacks. Protons on N, O, S and halogens are free to move, so the names are of the starting forms.", "total_charge": 0, "method": {"search": "A learned potential (OrbMol-v2), with a correction for the solvent that we fitted to DFT, searched at random for the complexes, intermediates and saddles, with protons passing directly or by way of the other molecules. It kept only paths on which the named etchant breaks the named bond, though a water may bind the centre too, and which leave the cluster's other bonds whole. So an attack by another of the molecules, on another bond or on a capping group may be faster. Most of that search ran on a quicker network that we taught to copy the potential, which then refined the lowest. A second search tried more of the waters on each metal, and other ways of sharing them and their protons, at the minima and saddles of the likelier paths, and a third did so again at those that then seemed to decide the barrier. DFT converged those that seemed clearly lower, and ωB97M-V chose among them. B3LYP-D4 binds each of a metal's ligands about 10 kJ/mol more weakly than ωB97M-V. That, and its liking for H₃O⁺, were then allowed for in choosing those forms, the paths and the side wells. All structures are closed shells, so no path by way of radicals, or of the solid's own electrons and holes, was searched.", "structures_and_vibrations": "B3LYP-D4 in PySCF, in a C-PCM continuum of water with SMD's radii (but at least 2 Å for metals), then converged the lowest candidates, followed each saddle downhill to both its ends by relaxations in short steps, and gave the vibrations, by differences of its forces. Its basis is def2-SVP on H to F, and def2-TZVP on heavier atoms without the main groups' f functions, with diffuse functions on N, chalcogens and halogens. Every structure, vibration and energy here is from DFT or beyond. ", "energies": "Final energies are single points by PySCF, in the def2-TZVPD basis with density fitting, in SMD's continuum of water at 25 °C, with SMD18's radii for Br and I and at least 2 Å for each metal. Elements past Kr have def2's scalar-relativistic core potentials, and there is no other relativity, no spin–orbit coupling and no counterpoise correction. The second continuum is C-PCM, with 1.2 times the van der Waals radii (1.32 Å for H, and at least 2.4 Å for metals) and no surface tensions. The values in a vacuum are on the same structures. There most ions with two or more negative charges don't bind their last electrons, which only the basis holds in. CCSD(T) is a composite estimate of its basis limit in a vacuum, with ωB97M-V's solvation energy added: Hartree–Fock in quadruple zeta, MP2's correlation extrapolated from triple and quadruple zeta (both by PySCF), and Psi4's DLPNO-CCSD(T) less its local MP2 in triple zeta, with its normal cut-offs, but for a tight one on pairs and looser ones on triples. The bases are jun-cc-pV(n+d)Z for H, B to F and Al to Cl, cc-pwCVnZ for the d block, and aug-cc-pwCVnZ less its highest diffuse shell for the heavier p block, with core potentials from Cu on. The d block's outer cores and the heavier p block's d shells are correlated, and other cores are frozen. On 14 small reactions of ours, the local approximation was 0.014 eV (0.6% of their mean size) from canonical CCSD(T) on average, and at most 0.04 eV (3%), and bound every complex a little too weakly.", "charges_and_bond_orders": "Charges, Wiberg's bond orders (both in intrinsic atomic orbitals) and frontier levels are ωB97M-V's in SMD. Atoms are numbered by their lines in that point's own structure, and angles are in degrees.", "free_energies": "A free energy adds to each method's energy the zero-point and thermal terms of a rigid rotor and harmonic oscillator, with Grimme's free-rotor entropy for soft modes, at 1 mol/L. Each state is the lowest arrangement that was found for it, with no symmetry number or entropy of conformers, so values are for one bond. Changes of conformer and of hydrogen bonds, the moves of protons away from an intermediate's centre or within the reactants' and products' complexes, and a metal's uptake of water are all taken to be fast.", "barriers_and_rates": "The barrier is the largest rise in free energy along the path, from the separate reactants, their complex, or any intermediate that is reached before that rise's top. B3LYP-D4, with estimated thermal terms, judges which minima off the path are so reached. But where such a minimum seemed deep enough to raise the barrier, and its way in lay within about 30 kJ/mol of that top, ωB97M-V at 25 °C settles it for all methods. Every method's barrier is along the path that is lowest by ωB97M-V, which needn't be its own lowest. Rates are Eyring's, with no tunnelling or recrossing. The continuum is that of pure water at 25 °C at every temperature, which is a rough stand-in for a hot or concentrated bath, and its own entropy is counted in the energy. Bringing molecules together costs a gas's entropy here, so a barrier from the separate reactants probably grows too fast with temperature, by roughly 15 kJ/mol in 100 K, and these rates give no reliable activation energy."}, "known_errors": "These calculations missed their check against measurements, in every method. On 31 measured rates of molecules in water, ωB97M-V's barriers are 13 kJ/mol (17%) off on average, which is over a hundredfold in rate. It orders 49 of 53 clearly different pairs of molecules' rates rightly, but its differences are about as far off as the measured ones are large. Against 19 etch rates of Si, Ge and their compounds, each taken as one site's barrier, it's 27 kJ/mol (30%) off, and orders only 16 of 21 clear pairs rightly, so it doesn't predict selectivities. Its 22 activation energies are 30 kJ/mol (51%) too low on average. No molecule tested an oxidation, fluoride's attack on Si, or any bond of Si or Ge but Si–O, and nothing tested HfO₂, ZrO₂, a low-k film or any III–V compound but AlN. For metals, ωB97M-V's barriers are 15 kJ/mol (29%) too low on average for eight exchanges on dissolved Al and Ga. Against nine etch rates of metals' oxides they are 44 (54%) too low, and order only 8 of 14 clear pairs rightly. Water's own path also runs in such a bath, so a barrier above water's doesn't mean that this etchant slows the step. In our own tests, three new searches in place of the one, with an earlier and less thorough way of following them up, moved 102 barriers by 4 kJ/mol (6%) on average, 13 of them by over 10, and by at most 26. Converging and vibrating the structures again in a triple-zeta basis on every atom moved 21 smaller cases' barriers by 1.2 kJ/mol (1.4%) on average, and by at most 4. The forces leave out the grid's response. Adding it, on a finer grid, moved 34 structures' free energies by 0.3 kJ/mol on average (0.4% of a typical barrier), and by at most 3.", "separate_reactants": {"about": "The zero of every level is the cluster alone at 1 mol/L, and the etchant together with its waters at 1 mol/L, each in the continuum. Its metal has taken up no more water there, so the other levels include any that it then binds.", "cluster": {"centre": "Ga2", "centre's_charge": 1.12, "centre's_neighbours": [{"atoms": "Ga2–P5", "group": "PH₂, which leaves", "length_ang": 2.334, "bond_order": 0.93, "charge": -0.23}, {"atoms": "Ga2–O1", "group": "OH", "length_ang": 1.851, "bond_order": 0.69, "charge": -0.94, "hydrogen_bonds_accepted": 0, "angle_from_the_leaving_atom": 122}, {"atoms": "Ga2–O3", "group": "OH", "length_ang": 1.849, "bond_order": 0.69, "charge": -0.94, "hydrogen_bonds_accepted": 0, "angle_from_the_leaving_atom": 123}, {"atoms": "Ga2–O4", "group": "OH₂", "length_ang": 2.085, "bond_order": 0.33, "charge": -0.68, "hydrogen_bonds_accepted": 0, "angle_from_the_leaving_atom": 106}], "highest_filled_eV": -9.185, "lowest_empty_eV": 0.52}, "etchant_with_its_waters": {"molecules": "NH₃ + 4 H₂O", "highest_filled_eV": -10.638, "imaginary_modes_counted_as_real_per_cm": ["34i"]}}, "mechanism": "hydrolysis, in which the metal's uptake of water isn't counted as a step of its own", "lowest_path_found": [{"point": "the reactants' complex", "molecules": "GaH₅PO₃⁻ + NH₄⁺ + 4 H₂O", "free_energy_at_25_C_kJ_per_mol": {"ωB97M-V": -22.0, "PBE0-D3(BJ)": -32.5, "r²SCAN-D4": -35.9, "LC-ωPBE-D3(BJ)": -24.6, "ωB97M-V in C-PCM": -36.1}, "energy_without_thermal_terms_by_ωB97M-V_kJ_per_mol": -97.6, "centre": "Ga2", "centre's_charge": 1.09, "centre's_neighbours": [{"atoms": "Ga2–P5", "group": "PH₂, which leaves", "length_ang": 2.354, "bond_order": 0.91, "charge": -0.26}, {"atoms": "Ga2–O1", "group": "OH", "length_ang": 1.881, "bond_order": 0.62, "charge": -0.9, "hydrogen_bonds_accepted": 1, "angle_from_the_leaving_atom": 116}, {"atoms": "Ga2–O3", "group": "OH", "length_ang": 1.902, "bond_order": 0.56, "charge": -0.86, "hydrogen_bonds_accepted": 2, "angle_from_the_leaving_atom": 116}, {"atoms": "Ga2–O4", "group": "OH", "length_ang": 1.894, "bond_order": 0.6, "charge": -0.89, "hydrogen_bonds_accepted": 1, "angle_from_the_leaving_atom": 113}]}, {"point": "saddle 1", "what": "Between the two ends of its descents, H19 moves from N7 to P5.", "unstable_mode_per_cm": "548i", "that_mode_mostly_changes": ["N7–H19", "P5–H19"], "free_energy_at_25_C_kJ_per_mol": {"ωB97M-V": 57.5, "PBE0-D3(BJ)": 41.6, "r²SCAN-D4": 35.5, "LC-ωPBE-D3(BJ)": 41.9, "ωB97M-V in C-PCM": 54.1}, "energy_without_thermal_terms_by_ωB97M-V_kJ_per_mol": 1.5, "centre": "Ga2", "centre's_charge": 1.17, "centre's_neighbours": [{"atoms": "Ga2–P5", "group": "PH₃, which leaves", "length_ang": 2.377, "bond_order": 0.74, "charge": 0.12}, {"atoms": "Ga2–O1", "group": "OH", "length_ang": 1.877, "bond_order": 0.6, "charge": -0.86, "hydrogen_bonds_accepted": 2, "angle_from_the_leaving_atom": 103}, {"atoms": "Ga2–O3", "group": "OH", "length_ang": 1.862, "bond_order": 0.65, "charge": -0.9, "hydrogen_bonds_accepted": 1, "angle_from_the_leaving_atom": 112}, {"atoms": "Ga2–O4", "group": "OH", "length_ang": 1.864, "bond_order": 0.66, "charge": -0.89, "hydrogen_bonds_accepted": 1, "angle_from_the_leaving_atom": 108}], "other_changing_bonds": [{"atoms": "P5–H19", "length_ang": 1.553, "bond_order": 0.73}, {"atoms": "N7–H19", "length_ang": 1.565, "bond_order": 0.23}]}, {"point": "intermediate 1", "what": "an intermediate with the bond whole, and no new group other than water on the metal", "molecules": "GaH₈PO₄ + NH₃ + 3 H₂O", "free_energy_at_25_C_kJ_per_mol": {"ωB97M-V": 4.6, "PBE0-D3(BJ)": 8.4, "r²SCAN-D4": -3.8, "LC-ωPBE-D3(BJ)": 0.4, "ωB97M-V in C-PCM": -1.1}, "energy_without_thermal_terms_by_ωB97M-V_kJ_per_mol": -45.1, "centre": "Ga2", "centre's_charge": 1.22, "centre's_neighbours": [{"atoms": "Ga2–P5", "group": "PH₃, which leaves", "length_ang": 2.754, "bond_order": 0.38, "charge": 0.21}, {"atoms": "Ga2–O1", "group": "OH", "length_ang": 1.875, "bond_order": 0.61, "charge": -0.91, "hydrogen_bonds_accepted": 1, "angle_from_the_leaving_atom": 83}, {"atoms": "Ga2–O3", "group": "OH", "length_ang": 1.858, "bond_order": 0.67, "charge": -0.94, "hydrogen_bonds_accepted": 0, "angle_from_the_leaving_atom": 87}, {"atoms": "Ga2–O4", "group": "OH", "length_ang": 1.873, "bond_order": 0.61, "charge": -0.89, "hydrogen_bonds_accepted": 1, "angle_from_the_leaving_atom": 83}, {"atoms": "Ga2–O9", "group": "OH₂", "length_ang": 2.026, "bond_order": 0.4, "charge": -0.74, "hydrogen_bonds_accepted": 0, "angle_from_the_leaving_atom": 176}], "imaginary_modes_counted_as_real_per_cm": ["38i"]}, {"point": "saddle 2", "what": "Between the two ends of its descents, Ga2–P5 breaks and H25 moves from O9 to N7.", "unstable_mode_per_cm": "49i", "that_mode_mostly_changes": ["Ga2–P5"], "free_energy_at_25_C_kJ_per_mol": {"ωB97M-V": 2.3, "PBE0-D3(BJ)": 7.1, "r²SCAN-D4": -4.5, "LC-ωPBE-D3(BJ)": 0.2, "ωB97M-V in C-PCM": -3.9}, "energy_without_thermal_terms_by_ωB97M-V_kJ_per_mol": -45.6, "note": "By ωB97M-V, with the thermal terms, it lies under a neighbouring minimum, and so is no barrier from that side.", "centre": "Ga2", "centre's_charge": 1.26, "centre's_neighbours": [{"atoms": "Ga2–P5", "group": "PH₃, which leaves", "length_ang": 3.003, "bond_order": 0.26, "charge": 0.15}, {"atoms": "Ga2–O1", "group": "OH", "length_ang": 1.865, "bond_order": 0.62, "charge": -0.9, "hydrogen_bonds_accepted": 1, "angle_from_the_leaving_atom": 80}, {"atoms": "Ga2–O3", "group": "OH", "length_ang": 1.851, "bond_order": 0.68, "charge": -0.94, "hydrogen_bonds_accepted": 0, "angle_from_the_leaving_atom": 83}, {"atoms": "Ga2–O4", "group": "OH", "length_ang": 1.863, "bond_order": 0.63, "charge": -0.89, "hydrogen_bonds_accepted": 1, "angle_from_the_leaving_atom": 79}, {"atoms": "Ga2–O9", "group": "OH₂", "length_ang": 1.989, "bond_order": 0.43, "charge": -0.74, "hydrogen_bonds_accepted": 0, "angle_from_the_leaving_atom": 175}], "other_changing_bonds": [{"atoms": "N7–H25", "length_ang": 1.551, "bond_order": 0.24}, {"atoms": "O9–H25", "length_ang": 1.058, "bond_order": 0.6}]}, {"point": "the products' complex", "molecules": "GaH₄O₄⁻ + H₃P + NH₄⁺ + 3 H₂O", "free_energy_at_25_C_kJ_per_mol": {"ωB97M-V": -25.4, "PBE0-D3(BJ)": -24.6, "r²SCAN-D4": -32.9, "LC-ωPBE-D3(BJ)": -28.0, "ωB97M-V in C-PCM": -33.3}, "energy_without_thermal_terms_by_ωB97M-V_kJ_per_mol": -89.8, "centre": "Ga2", "centre's_charge": 1.35, "centre's_neighbours": [{"atoms": "Ga2–P5", "group": "PH₃, which leaves", "length_ang": 4.396, "bond_order": 0, "charge": 0.05}, {"atoms": "Ga2–O1", "group": "OH", "length_ang": 1.857, "bond_order": 0.68, "charge": -0.95, "hydrogen_bonds_accepted": 0}, {"atoms": "Ga2–O3", "group": "OH", "length_ang": 1.874, "bond_order": 0.61, "charge": -0.9, "hydrogen_bonds_accepted": 1}, {"atoms": "Ga2–O4", "group": "OH", "length_ang": 1.869, "bond_order": 0.61, "charge": -0.9, "hydrogen_bonds_accepted": 1}, {"atoms": "Ga2–O9", "group": "OH", "length_ang": 1.868, "bond_order": 0.62, "charge": -0.9, "hydrogen_bonds_accepted": 1}]}], "barrier": {"at_25_C_kJ_per_mol": {"ωB97M-V": 79.5, "PBE0-D3(BJ)": 74.1, "r²SCAN-D4": 71.4, "LC-ωPBE-D3(BJ)": 66.5, "ωB97M-V in C-PCM": 90.3}, "range_over_the_methods_kJ_per_mol": 23.8, "that_range_as_percent_of_ωB97M-V's_barrier": 30, "by_ωB97M-V_it_runs": "from the reactants' complex to saddle 1", "its_parts_by_ωB97M-V_kJ_per_mol": {"energy_in_a_vacuum": 115.9, "the_continuum": -16.9, "zero_point_energy": -17.6, "thermal_enthalpy": 1.0, "minus_T_times_entropy": -3.0}, "the_same_rise_by_the_structures'_B3LYP-D4_kJ_per_mol": 71.0}, "rates": [{"celsius": 25, "barrier_by_ωB97M-V_kJ_per_mol": 79.5, "log10_of_the_rate_per_second_with_1_mol_per_L_of_etchant": {"ωB97M-V": -1.1, "PBE0-D3(BJ)": -0.2, "r²SCAN-D4": 0.3, "LC-ωPBE-D3(BJ)": 1.1, "ωB97M-V in C-PCM": -3.0}}, {"celsius": 80, "barrier_by_ωB97M-V_kJ_per_mol": 79.1, "log10_of_the_rate_per_second_with_1_mol_per_L_of_etchant": {"ωB97M-V": 1.2, "PBE0-D3(BJ)": 2.0, "r²SCAN-D4": 2.4, "LC-ωPBE-D3(BJ)": 3.1, "ωB97M-V in C-PCM": -0.4}}], "other_minima": [{"point": "intermediate 2", "what": "an intermediate with the bond whole, and a new group other than water on the metal", "molecules": "GaH₇PNO₂ + 5 H₂O", "free_energy_at_25_C_kJ_per_mol": {"ωB97M-V": -20.8, "PBE0-D3(BJ)": -28.2, "r²SCAN-D4": -26.9, "LC-ωPBE-D3(BJ)": -23.5, "ωB97M-V in C-PCM": -30.3}, "energy_without_thermal_terms_by_ωB97M-V_kJ_per_mol": -92.4, "centre": "Ga2", "centre's_charge": 1.1, "centre's_neighbours": [{"atoms": "Ga2–P5", "group": "PH₂, which leaves", "length_ang": 2.343, "bond_order": 0.93, "charge": -0.24}, {"atoms": "Ga2–O1", "group": "OH", "length_ang": 1.875, "bond_order": 0.64, "charge": -0.88, "hydrogen_bonds_accepted": 1, "angle_from_the_leaving_atom": 116}, {"atoms": "Ga2–O3", "group": "OH", "length_ang": 1.882, "bond_order": 0.6, "charge": -0.86, "hydrogen_bonds_accepted": 2, "angle_from_the_leaving_atom": 116}, {"atoms": "Ga2–N7", "group": "NH₃", "length_ang": 2.021, "bond_order": 0.47, "charge": -0.78, "hydrogen_bonds_accepted": 0, "angle_from_the_leaving_atom": 114}]}], "ways_into_side_wells": [{"from": "the reactants' complex", "to": "intermediate 2", "point": "saddle 3", "what": "Between the two ends of its descents, Ga2–N7 forms.", "unstable_mode_per_cm": "116i", "that_mode_mostly_changes": ["Ga2–N7"], "free_energy_at_25_C_kJ_per_mol": {"ωB97M-V": 9.6, "PBE0-D3(BJ)": 6.2, "r²SCAN-D4": 2.4, "LC-ωPBE-D3(BJ)": 10.0, "ωB97M-V in C-PCM": -2.3}, "energy_without_thermal_terms_by_ωB97M-V_kJ_per_mol": -53.6, "centre": "Ga2", "centre's_charge": 1.06, "centre's_neighbours": [{"atoms": "Ga2–P5", "group": "PH₂, which leaves", "length_ang": 2.339, "bond_order": 0.93, "charge": -0.24}, {"atoms": "Ga2–O1", "group": "OH", "length_ang": 1.889, "bond_order": 0.57, "charge": -0.85, "hydrogen_bonds_accepted": 2, "angle_from_the_leaving_atom": 119}, {"atoms": "Ga2–O3", "group": "OH", "length_ang": 1.859, "bond_order": 0.68, "charge": -0.94, "hydrogen_bonds_accepted": 0, "angle_from_the_leaving_atom": 126}, {"atoms": "Ga2–O4", "group": "OH₂", "length_ang": 2.011, "bond_order": 0.41, "charge": -0.72, "hydrogen_bonds_accepted": 0, "angle_from_the_leaving_atom": 103}, {"atoms": "Ga2–N7", "group": "NH₃", "length_ang": 2.956, "bond_order": 0.11, "charge": -0.84, "hydrogen_bonds_accepted": 1, "angle_from_the_leaving_atom": 81}]}], "net_reaction": {"about": "That bond's reaction with the neutral reagent, between separate molecules in the continuum with no explicit water, each at 1 mol/L but for water, which is pure. Against eight measured equilibria, ωB97M-V's net reactions are 28 kJ/mol (109%) too favourable for the four in which HF replaces a borate's OH, and 6 (47%) off on average for the rest.", "smiles": "O + [OH][Ga]([OH])(<-[OH2])[PH2] >> P + [OH][Ga]([OH])([OH])<-[OH2]", "free_energy_at_25_C_kJ_per_mol": {"ωB97M-V": -19.5, "PBE0-D3(BJ)": -9.1, "r²SCAN-D4": -17.5, "LC-ωPBE-D3(BJ)": -17.4, "CCSD(T)": -17.9, "ωB97M-V in C-PCM": -21.0}, "energy_without_thermal_terms_by_ωB97M-V_kJ_per_mol": -0.2}, "starts_in_the_search": 10150, "series": ["Ga(OH)₂(H₂O) bound to an element of group V, in which what changes is the group that leaves", "M(OH)₂(H₂O)–PH₂, in which what changes is the element M", "Ga(OH)₂(H₂O)–PH₂ with each etchant"], "structures_ang": {"the separate cluster": ["O -1.151 -0.376 1.801", "Ga -0.416 0.372 0.276", "O -0.012 2.095 0.812", "O 1.518 -0.405 0.326", "P -1.247 -0.120 -1.848", "H -1.547 -1.241 1.620", "H 0.282 2.644 0.070", "H 1.588 -1.322 0.006", "H 1.930 -0.399 1.209", "H -0.044 0.250 -2.509", "H -0.902 -1.498 -1.764"], "the reactants' complex": ["O -0.771 1.836 -0.552", "Ga 0.661 1.627 0.650", "O 1.558 0.153 -0.150", "O -0.169 0.986 2.226", "P 1.973 3.547 1.023", "O -1.689 -1.147 1.927", "N 0.268 -2.255 0.200", "O 1.061 -0.194 -2.781", "O -1.130 -1.861 -2.300", "O -2.536 -0.203 -0.591", "H -1.234 2.673 -0.402", "H 2.510 0.179 0.029", "H 0.450 0.945 2.970", "H -1.131 -0.336 2.132", "H 2.758 3.384 -0.153", "H 2.904 2.877 1.865", "H -2.186 -1.353 2.732", "H -0.447 -2.097 0.936", "H -0.215 -2.372 -0.713", "H 0.866 -1.389 0.131", "H 0.836 -3.078 0.419", "H 1.272 -0.009 -1.826", "H 0.798 0.662 -3.149", "H -0.391 -1.269 -2.575", "H -1.710 -1.277 -1.751", "H -1.913 0.574 -0.590", "H -2.395 -0.605 0.293"], "saddle 1": ["O -0.977 1.176 -0.643", "Ga -0.049 -0.189 -1.537", "O -1.339 -1.337 -2.233", "O 1.157 0.474 -2.794", "P 1.207 -1.214 0.200", "O -2.280 -2.374 0.194", "N -0.003 -0.591 2.999", "O -2.479 0.193 1.364", "O 2.928 1.995 -1.416", "O 1.131 2.353 0.742", "H -1.435 1.779 -1.247", "H -0.944 -2.014 -2.804", "H 0.712 0.934 -3.522", "H -0.103 -1.383 3.638", "H 2.556 -0.823 0.123", "H 1.294 -2.600 -0.024", "H -2.403 -1.521 0.665", "H -1.982 -2.099 -0.703", "H 0.679 -0.956 1.638", "H -0.938 -0.257 2.745", "H 0.485 0.157 3.496", "H -3.369 0.574 1.323", "H -1.975 0.618 0.618", "H 2.312 1.444 -1.971", "H 3.668 1.406 -1.207", "H 0.323 2.000 0.304", "H 1.822 2.253 0.050"], "intermediate 1": ["O -1.116 -0.457 -0.913", "Ga -0.362 -0.613 0.797", "O -0.852 -2.069 1.842", "O 0.383 0.902 1.608", "P -2.734 0.543 1.587", "O -0.215 3.297 0.586", "N 2.402 0.533 -1.424", "O 1.107 -3.663 -1.151", "O 1.435 -1.318 0.183", "O -0.495 2.030 -1.911", "H -0.657 -1.050 -1.528", "H -0.136 -2.721 1.870", "H 3.082 1.144 -0.965", "H 1.350 0.841 1.624", "H -2.941 0.924 2.932", "H -3.951 -0.144 1.385", "H -0.015 2.414 1.010", "H -1.069 3.567 0.956", "H -0.419 2.564 -1.090", "H 2.840 0.196 -2.284", "H 1.606 1.118 -1.697", "H 0.193 -3.701 -1.476", "H 1.186 -4.431 -0.562", "H 1.349 -2.176 -0.307", "H 1.864 -0.628 -0.471", "H -0.744 1.132 -1.577", "H -3.092 1.766 0.977"], "saddle 2": ["O -1.146 -0.403 -0.885", "Ga -0.290 -0.646 0.755", "O -0.861 -2.066 1.796", "O 0.349 0.886 1.600", "P -2.854 0.610 1.688", "O -0.278 3.282 0.580", "N 2.460 0.506 -1.436", "O 1.088 -3.636 -1.233", "O 1.470 -1.328 0.130", "O -0.343 2.012 -1.931", "H -0.832 -1.070 -1.515", "H -0.158 -2.729 1.876", "H 3.155 1.095 -0.971", "H 1.316 0.854 1.663", "H -3.098 0.939 3.044", "H -4.114 0.011 1.441", "H -0.070 2.399 0.996", "H -1.175 3.493 0.878", "H -0.329 2.565 -1.119", "H 2.889 0.165 -2.300", "H 1.675 1.112 -1.702", "H 0.144 -3.857 -1.178", "H 1.540 -4.402 -0.845", "H 1.377 -2.182 -0.370", "H 1.914 -0.623 -0.522", "H -0.650 1.133 -1.598", "H -3.178 1.883 1.158"], "the products' complex": ["O -1.000 -3.529 -0.631", "Ga -0.617 -1.863 0.094", "O -0.735 -1.825 1.964", "O 1.085 -1.392 -0.518", "P 0.431 0.591 -3.399", "O 2.206 0.603 0.909", "N -1.158 1.843 0.855", "O 1.175 2.607 -0.648", "O -1.823 -0.517 -0.375", "O 0.235 0.458 2.919", "H -1.833 -3.880 -0.282", "H -0.318 -2.604 2.362", "H -0.750 1.537 1.759", "H 1.654 -2.169 -0.622", "H 1.402 -0.395 -3.711", "H 0.156 0.934 -4.749", "H 1.639 0.625 1.710", "H 1.840 -0.162 0.387", "H 0.258 0.468 3.887", "H -1.929 2.497 1.010", "H -0.406 2.290 0.290", "H 0.994 2.158 -1.496", "H 1.633 1.916 -0.102", "H -1.877 -0.407 -1.336", "H -1.490 0.978 0.345", "H -0.124 -0.439 2.651", "H -0.648 -0.321 -3.273"], "intermediate 2": ["O -0.363 -2.633 0.201", "Ga -1.035 -1.059 -0.563", "O 0.363 -0.407 -1.641", "O 1.714 0.081 2.156", "P -3.130 -1.231 -1.599", "O 2.019 1.306 -0.330", "N -0.972 0.317 0.916", "O 1.807 -2.584 1.732", "O -0.116 3.010 -0.297", "O -0.727 1.859 -2.809", "H -1.063 -3.224 0.515", "H 0.702 -1.078 -2.252", "H 1.840 -0.901 2.065", "H 2.090 0.324 3.014", "H -3.810 -1.597 -0.404", "H -3.423 0.155 -1.467", "H 1.497 0.643 -0.850", "H 2.033 0.930 0.577", "H -0.109 0.234 1.479", "H -0.336 1.006 -2.507", "H 0.099 3.926 -0.065", "H 0.997 -2.642 1.145", "H 2.546 -2.874 1.177", "H -0.987 1.276 0.544", "H 0.742 2.512 -0.264", "H -1.770 0.219 1.549", "H -0.606 2.431 -2.023"], "saddle 3": ["O 0.662 -0.921 -0.007", "Ga -0.944 -0.043 -0.473", "O -2.298 -0.882 0.485", "O -0.683 1.583 0.681", "P -1.148 0.858 -2.622", "O 0.936 -1.384 2.606", "N -0.834 -2.561 -2.017", "O 1.405 2.919 -0.252", "O -0.352 0.913 3.223", "O 2.774 0.611 -0.619", "H 0.644 -1.728 -0.550", "H -1.825 -2.473 -2.251", "H 0.094 2.146 0.385", "H 0.420 -2.171 2.838", "H -1.935 1.972 -2.220", "H -2.267 0.061 -2.987", "H 0.830 -1.282 1.617", "H -0.545 1.375 1.654", "H -3.169 -0.556 0.216", "H -0.718 -3.495 -1.615", "H -0.328 -2.562 -2.906", "H 1.870 3.477 0.390", "H 2.000 2.136 -0.405", "H 0.145 0.059 3.103", "H 0.254 1.498 3.703", "H 2.011 -0.006 -0.429", "H 3.001 0.457 -1.549"]}, "run_times": ["search by a learned potential (OrbMol-v2) plus a model of solvation (27 atoms): 611 s on 32 vCPUs (Intel Xeon).", "convergence of saddles, with the descents to their ends, by B3LYP-D4 in C-PCM water, in PySCF, 4 runs (27 atoms): 520 to 688 s each on 8 vCPUs (AMD EPYC).", "relaxation of the lowest candidates by B3LYP-D4 in C-PCM water, in PySCF, 4 runs (27 atoms): 326 to 542 s each on 8 vCPUs (AMD EPYC).", "search by a learned potential (OrbMol-v2) plus a model of solvation, 5 runs (11 to 27 atoms): 83 to 1,202 s each on 16 vCPUs (AMD EPYC).", "vibrations by B3LYP-D4 in C-PCM water, in PySCF, 7 runs (27 atoms): 811 to 1,060 s each on 16 vCPUs (AMD EPYC, Intel Xeon).", "def2-TZVPD single points in PySCF, in four functionals in SMD water, and in ωB97M-V also in C-PCM and a vacuum, 14 runs (3 to 27 atoms): 18 to 1,070 s each on 4 vCPUs (AMD EPYC, Intel Xeon).", "relaxation of the lowest candidates by B3LYP-D4 in C-PCM water, in PySCF, 9 runs (3 to 16 atoms): 14 to 155 s each on 4 vCPUs (AMD EPYC).", "vibrations by B3LYP-D4 in C-PCM water, in PySCF, 6 runs (3 to 16 atoms): 7 to 268 s each on 4 vCPUs (AMD EPYC).", "search by a learned potential (OrbMol-v2) plus a model of solvation, 3 runs (3 to 10 atoms): 10 to 220 s each on 4 vCPUs (AMD EPYC)."]}